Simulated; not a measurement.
{"formula": "SrB4S7", "space_group": "Pmn2_1", "property": "phonon spectrum", "method": {"name": "harmonic phonons by finite displacements in r²SCAN", "program": "The DFT code for the forces and phonopy 4.13 for the interpolation, with our own scripts for the force constants and sums", "known_error": "In our tests of r²SCAN on insulators without moments, the highest optical frequency at Γ, without any longitudinal shift, was typically 1.3% from the measured one (91 crystals) and the entropy at 298 K 1.2% (62), with nine in ten within about 6 and 4%, but one soft polar mode was 30% too low."}, "notes": ["The force constants are from frozen waves at 8 distinct wavevectors, on a superlattice that is at least 10 Å across.", "The LO–TO splitting is from Born charges and ε∞ found by perturbation theory with r²SCAN.", "The sums over the modes are given whether or not the crystal survives to each temperature, and leave out anharmonicity and thermal expansion.", "An instability between the calculated wavevectors could be missed, as could a weak one to a uniform strain.", "The Debye temperature is that of a Debye spectrum with the same mean frequency, and can lie far from the usual one, which rests on the sound waves.", "The dispersion's lines are in the reciprocal axes of the conventional cell, and run from Γ up to the wave that doubles the primitive cell. A point with * is interpolated, which is least sure for the lowest branches, and can make a real mode imaginary. At ζ = 0 the longitudinal modes have their shift for that direction.", "Wavevectors q are in the reciprocal axes of the conventional cell.", "The remaining notes are on the crystal's structure and ground state.", "The gap in r²SCAN is typically 20 to 30% too narrow, by our tests."], "values": {"has_imaginary_modes": false, "highest_frequency_cm-1": 786, "optical_frequencies_at_gamma_cm-1": [65, 65, 87, 89, 91, 96, 99, 110, 143, 150, 152, 158, 162, 172, 176, 180, 202, 214, 231, 238, 244, 251, 255, 262, 263, 283, 283, 290, 303, 326, 326, 341, 345, 353, 353, 364, 384, 388, 394, 409, 414, 436, 437, 438, 439, 551, 553, 554, 562, 604, 612, 625, 629, 630, 633, 661, 661, 667, 668, 674, 675, 684, 685, 687, 702, 743, 749, 750, 783], "frequencies_at_zone_boundary_cm-1": {"q = (1/2, 0, 0)": [49, 49, 51, 51, 72, 72, 78, 78, 97, 97, 125, 125, 156, 156, 164, 164, 177, 177, 191, 191, 218, 218, 241, 241, 256, 256, 269, 269, 277, 277, 292, 292, 329, 329, 344, 344, 355, 355, 374, 374, 389, 389, 412, 412, 436, 436, 440, 440, 553, 553, 557, 557, 607, 607, 630, 630, 635, 635, 661, 661, 671, 671, 671, 671, 686, 686, 695, 695, 747, 747, 781, 781], "q = (0, 1/2, 0)": [70, 72, 73, 78, 94, 99, 105, 118, 119, 124, 153, 159, 161, 163, 170, 177, 189, 197, 207, 211, 214, 217, 224, 226, 232, 240, 247, 259, 270, 276, 290, 292, 299, 324, 331, 333, 343, 356, 362, 371, 375, 388, 400, 417, 428, 431, 440, 443, 537, 545, 553, 555, 601, 613, 626, 632, 649, 652, 665, 667, 668, 671, 676, 688, 690, 694, 697, 710, 750, 753, 776, 786], "q = (1/2, 1/2, 0)": [71, 71, 75, 75, 97, 97, 110, 110, 127, 127, 154, 154, 165, 165, 173, 173, 195, 195, 206, 206, 212, 212, 226, 226, 231, 231, 255, 255, 275, 275, 295, 295, 310, 310, 331, 331, 349, 349, 372, 372, 375, 375, 411, 411, 429, 429, 442, 442, 541, 541, 554, 554, 606, 606, 629, 629, 655, 655, 658, 658, 675, 675, 684, 684, 687, 687, 704, 704, 752, 752, 782, 782], "q = (0, 0, 1/2)": [72, 72, 75, 75, 93, 93, 120, 120, 124, 124, 156, 156, 162, 162, 167, 167, 173, 173, 218, 218, 221, 221, 236, 236, 260, 260, 261, 261, 275, 275, 275, 275, 294, 294, 322, 322, 346, 346, 360, 360, 386, 386, 390, 390, 455, 455, 456, 456, 548, 548, 560, 560, 616, 616, 636, 636, 636, 636, 676, 676, 678, 678, 685, 685, 688, 688, 705, 705, 757, 757, 766, 766], "q = (1/2, 0, 1/2)": [72, 72, 74, 74, 93, 93, 119, 119, 127, 127, 153, 153, 163, 163, 164, 164, 182, 182, 207, 207, 227, 227, 234, 234, 259, 259, 262, 262, 271, 271, 280, 280, 297, 297, 320, 320, 344, 344, 362, 362, 384, 384, 392, 392, 451, 451, 460, 460, 551, 551, 557, 557, 620, 620, 624, 624, 642, 642, 674, 674, 679, 679, 687, 687, 689, 689, 702, 702, 760, 760, 764, 764], "q = (1/2, 1/2, 1/2)": [72, 72, 74, 74, 92, 92, 137, 137, 154, 154, 166, 166, 179, 179, 191, 191, 197, 197, 220, 220, 233, 233, 244, 244, 250, 250, 265, 265, 268, 268, 279, 279, 289, 289, 296, 296, 307, 307, 320, 320, 396, 396, 419, 419, 437, 437, 443, 443, 545, 545, 549, 549, 613, 613, 623, 623, 632, 632, 669, 669, 679, 679, 701, 701, 705, 705, 716, 716, 774, 774, 779, 779], "q = (0, 1/2, 1/2)": [72, 72, 73, 73, 93, 93, 142, 142, 145, 145, 174, 174, 180, 180, 184, 184, 199, 199, 220, 220, 226, 226, 245, 245, 246, 246, 267, 267, 272, 272, 285, 285, 285, 285, 293, 293, 314, 314, 315, 315, 397, 397, 416, 416, 439, 439, 443, 443, 544, 544, 550, 550, 612, 612, 626, 626, 629, 629, 670, 670, 681, 681, 701, 701, 703, 703, 716, 716, 776, 776, 777, 777]}, "dispersion_cm-1": {"(ζ, 0, 0)": {"ζ = 0": [0, 0, 0, 65, 65, 89, 91, 96, 97, 99, 122, 143, 150, 152, 158, 162, 173, 176, 180, 202, 214, 232, 238, 244, 251, 255, 262, 263, 283, 283, 290, 303, 326, 326, 341, 345, 353, 353, 364, 384, 388, 394, 409, 414, 436, 437, 438, 439, 552, 553, 554, 562, 604, 612, 629, 630, 631, 641, 661, 661, 667, 674, 674, 675, 684, 685, 687, 702, 743, 749, 779, 783], "ζ = 1/4*": [26, 27, 40, 63, 63, 83, 83, 94, 97, 98, 122, 138, 149, 154, 156, 172, 175, 178, 180, 199, 215, 225, 241, 241, 255, 257, 262, 266, 281, 285, 286, 300, 327, 328, 344, 344, 354, 354, 366, 382, 388, 392, 410, 413, 436, 436, 439, 440, 553, 553, 554, 560, 605, 610, 629, 631, 631, 639, 661, 661, 669, 672, 673, 674, 685, 687, 689, 700, 744, 748, 779, 782], "ζ = 1/2": [49, 49, 51, 51, 72, 72, 78, 78, 97, 97, 125, 125, 156, 156, 164, 164, 177, 177, 191, 191, 218, 218, 241, 241, 256, 256, 269, 269, 277, 277, 292, 292, 329, 329, 344, 344, 355, 355, 374, 374, 389, 389, 412, 412, 436, 436, 440, 440, 553, 553, 557, 557, 607, 607, 630, 630, 635, 635, 661, 661, 671, 671, 671, 671, 686, 686, 695, 695, 747, 747, 781, 781]}, "(0, ζ, 0)": {"ζ = 0": [0, 0, 0, 65, 67, 87, 89, 96, 99, 105, 110, 143, 151, 152, 158, 162, 172, 176, 183, 202, 214, 231, 238, 245, 251, 255, 263, 265, 283, 284, 290, 303, 326, 326, 341, 345, 353, 353, 364, 384, 388, 394, 409, 414, 436, 437, 438, 439, 551, 553, 554, 564, 604, 612, 625, 630, 632, 633, 661, 667, 668, 674, 675, 676, 685, 687, 701, 713, 743, 749, 750, 783], "ζ = 1/4*": [53, 55, 69, 77, 85, 85, 94, 95, 119, 124, 133, 138, 144, 158, 171, 172, 176, 178, 195, 210, 217, 224, 224, 238, 247, 248, 252, 264, 273, 279, 290, 296, 317, 324, 341, 341, 350, 355, 370, 373, 379, 396, 401, 409, 432, 434, 440, 443, 542, 549, 556, 558, 601, 612, 625, 634, 648, 649, 657, 659, 667, 670, 675, 678, 691, 695, 698, 711, 746, 753, 765, 783], "ζ = 1/2": [70, 72, 73, 78, 94, 99, 105, 118, 119, 124, 153, 159, 161, 163, 170, 177, 189, 197, 207, 211, 214, 217, 224, 226, 232, 240, 247, 259, 270, 276, 290, 292, 299, 324, 331, 333, 343, 356, 362, 371, 375, 388, 400, 417, 428, 431, 440, 443, 537, 545, 553, 555, 601, 613, 626, 632, 649, 652, 665, 667, 668, 671, 676, 688, 690, 694, 697, 710, 750, 753, 776, 786]}, "(0, 0, ζ)": {"ζ = 0": [0, 0, 0, 65, 69, 87, 91, 96, 99, 104, 110, 143, 150, 152, 158, 162, 172, 177, 180, 204, 214, 231, 238, 244, 251, 255, 262, 263, 283, 283, 290, 303, 326, 327, 341, 345, 353, 353, 364, 384, 388, 394, 409, 414, 436, 437, 438, 439, 551, 553, 562, 563, 604, 616, 625, 629, 630, 633, 661, 665, 668, 674, 675, 684, 685, 687, 696, 702, 743, 749, 750, 783], "ζ = 1/4*": [54, 57, 69, 76, 83, 86, 93, 97, 126, 129, 140, 142, 144, 156, 166, 170, 171, 171, 198, 203, 203, 229, 237, 241, 250, 254, 255, 261, 283, 283, 293, 298, 317, 320, 323, 344, 346, 350, 358, 359, 378, 378, 412, 414, 437, 442, 451, 453, 548, 552, 561, 561, 606, 620, 623, 635, 647, 649, 658, 662, 670, 674, 679, 686, 689, 690, 696, 705, 749, 754, 755, 777], "ζ = 1/2": [72, 72, 75, 75, 93, 93, 120, 120, 124, 124, 156, 156, 162, 162, 167, 167, 173, 173, 218, 218, 221, 221, 236, 236, 260, 260, 261, 261, 275, 275, 275, 275, 294, 294, 322, 322, 346, 346, 360, 360, 386, 386, 390, 390, 455, 455, 456, 456, 548, 548, 560, 560, 616, 616, 636, 636, 636, 636, 676, 676, 678, 678, 685, 685, 688, 688, 705, 705, 757, 757, 766, 766]}}, "density_of_states": {"bin_width_cm-1": 40, "percent_of_modes": [0, 6, 5, 7, 8, 8, 8, 7, 6, 4, 5, 3, 0, 5, 0, 6, 8, 8, 2, 4]}, "mean_frequency_cm-1": 384, "mean_frequency_by_element_cm-1": {"Sr": 87, "B": 594, "S": 306}, "debye_temperature_of_the_mean_frequency_K": 736, "widest_gap_cm-1": 77, "branch_groups": [{"branches": 48, "range_cm-1": [0, 460], "kinetic_energy_percent": {"S": 79, "Sr": 12}}, {"branches": 4, "range_cm-1": [537, 564], "kinetic_energy_percent": {"B": 77, "S": 23}}, {"branches": 16, "range_cm-1": [601, 717], "kinetic_energy_percent": {"B": 83, "S": 17}}, {"branches": 4, "range_cm-1": [743, 786], "kinetic_energy_percent": {"B": 86, "S": 14}}], "zero_point_energy_meV_per_atom": 71.4, "vibrational_free_energy_meV_per_atom": {"50 K": 71, "100 K": 70, "200 K": 61, "298 K": 45, "600 K": -38, "1000 K": -203}, "vibrational_entropy_J_per_K_mol_atoms": {"50 K": 1.3, "100 K": 4.6, "200 K": 12.1, "298 K": 18.7, "600 K": 33.3, "1000 K": 45.3}, "isochoric_heat_capacity_J_per_K_mol_atoms": {"50 K": 2.8, "100 K": 7.5, "200 K": 14.3, "298 K": 18.4, "600 K": 22.8, "1000 K": 24.1}, "isochoric_specific_heat_at_298_K_J_per_g_K": 0.621, "mean_on_site_force_constant_N_per_m": {"Sr": 45, "B": 243, "S": 220}, "rms_displacement_along_one_axis_at_298_K_Å": {"Sr": 0.116, "B": 0.077, "S": 0.077}, "rms_displacement_along_one_axis_at_0_K_Å": {"Sr": 0.049, "B": 0.057, "S": 0.047}, "rms_displacement_by_axis_at_298_K_Å": {"Sr": {"a": 0.118, "b": 0.112, "c": 0.118}, "B": {"a": 0.077, "b": 0.077, "c": 0.077}, "S": {"a": 0.075, "b": 0.079, "c": 0.076}}}, "structure": {"cell": {"a": 13.227, "b": 5.511, "c": 5.321}, "sites": [["Sr", "2a", 0, 0.1918, 0], ["B", "4b", 0.1232, 0.6716, 0.4073], ["B", "4b", 0.248, 0.1755, 0.4263], ["S", "2a", 0, 0.8172, 0.5263], ["S", "4b", 0.1252, 0.337, 0.5013], ["S", "4b", 0.1259, 0.7137, 0.0487], ["S", "4b", 0.2392, 0.8418, 0.549]], "relaxed_in": "r²SCAN", "starting_structure": "a calculated one from the Alexandria database"}, "ground_state": {"method": "r²SCAN", "program": "dft", "energy_above_hull_meV_per_atom": 15, "magnetic_order": "none"}, "notes_on_the_results": {"notes": ["The optical frequencies at Γ are without the shift of the longitudinal modes, which takes none above the highest.", "The zone's boundary is listed only where a wave doubles the cell. The softest mode there has 55% of its kinetic energy on Sr and 39% on S. Sr moves furthest."]}, "run_times": {"this_property": ["r²SCAN single point (24 atoms, 64 k-points): 30 s on 4 vCPUs (AMD EPYC).", "r²SCAN single point, 169 runs: from 9 s (24 atoms, 64 k-points) to 39 s (48 atoms, 32 k-points) on 16 vCPUs (AMD EPYC), summing to 69 min.", "r²SCAN DFPT permittivity and Born charges with their ground state (24 atoms, 24 k-points, further k-points of its own for the field's response): 28 s on 16 vCPUs (AMD EPYC).", "phonopy, phonon spectrum and thermal properties from given force constants (24 atoms): 6 s on 4 vCPUs (AMD EPYC).", "phonopy, phonon density of states from given force constants (24 atoms): 3 s on 4 vCPUs (AMD EPYC).", "phonopy, phonon dispersion from given force constants (24 atoms): 2 s on 4 vCPUs (AMD EPYC).", "Together these used 18 vCPU-hours."]}}